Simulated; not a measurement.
{"formula": "OsBr4", "space_group": "Pbca", "property": "refractive index and optical absorption", "method": {"name": "r²SCAN+rVV10 by independent particles, moved to HSE06's gap, without excitons, local fields, phonons or spin–orbit coupling", "program": "dft", "known_error": "We have no test on magnets, and in our tests on 54 other crystals with direct gaps over 1.2 eV, it missed the refractive index measured below the gap by 3% on average."}, "notes": ["Spin–orbit coupling, which is left out, may change the gap and this spectrum.", "The onsets share the error of HSE06's gap. In our one test on a magnet of a 4d or 5d metal HSE06's gap was about 2 eV wider than the measured one, and in 44 magnetic insulators of 3d metals it missed by 0.7 eV on average.", "The remaining notes are on the crystal's structure and ground state.", "A real form can lie above another if it is made at high pressure or temperature. DFT can also misrank two forms, as r²SCAN puts rutile above anatase, and hcp Co above bcc.", "The ground state's band edges weren't searched for again with spin–orbit coupling, so its gap with that may be too wide. The ground state's two gaps alone don't show whether spin–orbit coupling has inverted the bands.", "Without a U, the gap in r²SCAN+rVV10 of a compound with moments on an open d shell can be several times too narrow.", "The magnetic orders were compared without spin–orbit coupling, which is strong on Os, and can change which is lowest.", "r²SCAN+rVV10 can choose the wrong magnetic order, or give one to a crystal that really has none."], "caution": "Some of these results are doubtful; see the notes after them.", "structure": {"cell": {"a": 6.308, "b": 12.013, "c": 14.589}, "sites": [["Os", "8c", 0.0887, 0.1318, 0.1819], ["Br", "8c", 0.0583, 0.7539, 0.4294], ["Br", "8c", 0.0749, 0.7447, 0.1889], ["Br", "8c", 0.2364, 0.5146, 0.3096], ["Br", "8c", 0.2457, 0.0075, 0.0693]], "relaxed_in": "r²SCAN+rVV10", "starting_structure": "a calculated one from the Materials Project"}, "values": {"refractive_index_at_long_wavelengths": 3.08, "electronic_permittivity": 9.5, "refractive_index_at_589_nm": 2.5, "refractive_index_at_589_nm_by_polarisation": {"along a": 1.76, "along b": 2.81, "along c": 2.78}, "birefringence_at_long_wavelengths": 0.935, "birefringence_at_589_nm": 1.056, "abbe_number": null, "onset_of_direct_absorption_at_1_per_μm_eV": 0.98, "onset_above_band_gap_eV": 0.02, "onset_of_direct_absorption_at_10_per_μm_eV": 1.05, "direct_absorption_at_589_nm_per_μm": 19, "efficiency_of_an_ideal_solar_cell_0.5_μm_thick_by_direct_absorption_percent": 30.5}, "ground_state": {"method": "r²SCAN+rVV10", "program": "dft", "energy_above_hull_meV_per_atom": 32, "magnetic_order": "antiferromagnetic"}, "notes_on_the_results": {"notes": ["Every transition is moved up by 0.79 eV, which makes the least direct gap 0.97 eV, as in HSE06. That is also its band gap, to within 0.02 eV.", "The transition across r²SCAN+rVV10's least direct gap, at Γ, is forbidden or nearly so: its Kane energy 2|p|²/m is under 0.01 eV. The first transition at that point whose mean Kane energy is 1 eV or more lies 1.95 eV higher. But absorption is strong just above that gap, so the transition across the least direct gap doesn't describe the edge.", "The polarisations' onsets lie close together: their spread, from where one reaches 1 per μm to where all do, is 0.05 eV.", "Up to 8 eV, the mean ε₂, smoothed by 0.1 eV, has 5 peaks, of which the lowest in energy and the most prominent are 14 at 1.2 eV, 4.0 at 2.9 eV, 3.8 at 3.8 eV and 5.3 at 5.9 eV.", "Light of 589 nm lies above the direct gap, so the index there is the real part of a complex one, which we haven't tested and which can change fast with the wavelength. The mean index doesn't rise from 656 nm to 486, where it is 2.64 and 2.45, so it has no Abbe number.", "Sunlight (AM1.5G) offers 50.4 mA/cm² above the band gap of 0.96 eV, of which a film 500 nm thick on a mirror, with no reflection at its front, absorbs 49.4. With only the radiative loss of a perfect absorber with that gap, a film's efficiency would be 30.5%. That is as uncertain as the absorption near the edge.", "The shift exceeds the gap that it corrects, so the strength of the absorption near the edge is uncertain. Where that absorption is strong, the index is uncertain too, even at long wavelengths. In a magnet one shift for all transitions is crude, and those within an ion's own shell, which colour many such crystals, are missing. Local fields would lower the index and the absorption most for light polarised perpendicular to its chains. If p, d or f levels of Os form a band edge, spin–orbit coupling mixes them, which can brighten a weak or forbidden transition, though not one that parity forbids.", "The remaining notes are on the crystal's structure and ground state.", "The crystal lies 32 meV per atom above another structure of this formula, one built by analogy with a form of OsCl₄, in space group Cmmm.", "By the formula's charges, its Os has four 5d electrons, and in an octahedron spin–orbit coupling usually leaves such an ion with no moment (J = 0). So the real crystal may well have no moments on Os, and no order of them. In our tests K₂OsBr₆ and Ba₂YIrO₆ kept their moments even with the coupling, though both are really non-magnetic (Warzanowski et al., doi:10.1103/PhysRevB.108.125120, 2023; and Hammerath et al., arXiv:1707.06027, 2017)."]}, "run_times": {"this_property": ["HSE06 single point with band energies, 5 runs (40 atoms, 6 k-points, spin-polarised): from 1.7 min (bands at 7 k-points) to 2.7 min (bands at 8 k-points) on 32 vCPUs (AMD EPYC), summing to 10 min.", "PBEsol+U single point, 2 runs (40 atoms, 4 k-points, spin-polarised): 18 to 40 s each on 4 vCPUs (AMD EPYC).", "PBEsol+U search for the lowest filling of the orbitals (40 atoms, 4 k-points, spin-polarised, light settings): 7.1 min on 4 vCPUs (AMD EPYC).", "r²SCAN+rVV10 single point with independent-particle optics (40 atoms, 40 k-points, 20-point k-mesh for the optics, 412 bands, k·p interpolation between the k-points, spin-polarised): 3.3 min on 16 vCPUs (AMD EPYC).", "r²SCAN+rVV10 single point with independent-particle optics (40 atoms, 40 k-points, 1 k-point for the optics, 91 empty bands, spin-polarised): 3.0 min on 16 vCPUs (AMD EPYC).", "Together these used 7.7 vCPU-hours."]}}